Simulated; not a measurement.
{"formula": "ScHf2NiIr2Al3", "space_group": "Amm2", "property": "surface energy and work function", "of": {"face": "(0 1 1)", "terminations": ["half a plane of Al, with HfNiAl at 1.55 Å, Al at 3.11 Å and Ir at 3.57 Å beneath it as cut", "half a plane of Al, with Ir at 0.52 Å beneath it as cut"]}, "method": {"name": "r²SCAN on a slab", "program": "dft", "known_error": "In our r²SCAN tests, work functions were 0.2 eV too low on average and up to 0.7 (37 faces of 16 crystals), and five elements' mean surface energies within 21% of measurement; compounds' are untested."}, "notes": ["The slab has no spin, so any moment that Ni would take up at the face is left out.", "The surface stress is rough: in our test on one face of a metal, it went from 0.8 to 1.9 N/m with the mesh and the thickness.", "The cut leaves half of one plane on each side, and a face that ends in a whole plane can have very different values.", "The slab's two sides differ, so its energy and stress are their means, and any pair of numbers is in the order of the terminations.", "The slab is bare and stoichiometric. A learned potential (PET-OMat) chose its cut and starting positions, from which r²SCAN relaxed it, with its middle held. A reconstruction may have been missed, and no other thickness was tried.", "The values leave out spin–orbit coupling."], "caution": "Some of these results are doubtful; see the notes after them.", "values": {"mean_surface_energy_J_per_m2": 2.11, "work_function_eV": [4.27, 4.09], "mean_tensile_surface_stress_averaged_over_directions_N_per_m": 1.1, "outer_atoms_move_out_from_slab_middle_A": [{"Al": -0.32}, {"Al": -0.08}]}, "structure": {"cell": {"a": 3.359, "b": 12.356, "c": 7.141}, "sites": [["Sc", "2a", 0, 0, 0], ["Hf", "4d", 0, 0.2012, 0.3957], ["Ni", "2a", 0, 0, 0.5895], ["Ir", "4e", 0.5, 0.1696, 0.0988], ["Al", "2b", 0.5, 0, 0.343], ["Al", "4e", 0.5, 0.123, 0.7222]], "relaxed_in": "r²SCAN", "starting_structure": "a calculated one from the Open Quantum Materials Database", "slab": {"atoms": 54, "thickness_A": 18.5, "surface_cell": {"a": 3.36, "b": 14.27, "gamma": 90.0}}}, "ground_state": {"method": "r²SCAN", "program": "dft", "energy_above_hull_meV_per_atom": 28, "magnetic_order": "none"}, "notes_on_the_results": {"notes": ["The final run, on a finer mesh than the relaxation's, leaves forces of up to 0.10 eV/Å, so the moves are rough.", "The cut breaks 12.5 Sc–Al (3.01 Å), 8.3 Hf–Al (3.01 to 3.03 Å), 8.3 Hf–Ir (2.73 Å), 8.3 Ir–Al (2.71 to 2.75 Å), 4.2 Ni–Al (2.46 Å) and 4.2 Sc–Ni (2.93 Å) bonds per nm², for the two new faces together.", "Another cut of this face gives 2.05 J/m², as the mean of its two sides."]}, "run_times": {"this_property": ["The learned potential PET-OMat, first guess at the structure, which DFT may not use (9 atoms): 10 s on 4 vCPUs (AMD EPYC).", "The learned potential PET-OMat, screening and relaxations of candidate slabs, 3 runs (at most 112 atoms): from 62 s (1 face) to 4.4 min (12 faces) on 16 vCPUs (AMD EPYC), summing to 6.5 min.", "r²SCAN relaxation in a fixed cell, 5 runs (cell with vacuum): from 59 s (27 atoms, 66 k-points, 5 steps) to 4.2 min (54 atoms, 33 k-points, 6 steps) on 16 vCPUs, summing to 13 min.", "r²SCAN single point, 10 runs: from 27 s (9 atoms, 1,496 k-points) to 4.8 min (54 atoms, 68 k-points, cell with vacuum) on 16 vCPUs, summing to 17 min.", "Together these used 9.7 vCPU-hours.", "These runs were for 5 cuts of its faces together."]}}